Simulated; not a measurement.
{"formula": "Gd4NCl5", "space_group": "C2/m", "property": "effective masses", "method": {"name": "r²SCAN without spin–orbit coupling or phonons, as the bare bands' conductivity masses, averaged over each edge's carriers at 300 K", "program": "The DFT code and BoltzTraP2 26.3.1", "known_error": "We have no test on magnets, whose masses depend strongly on the functional."}, "notes": ["A carrier's mass is the harmonic mean over directions.", "The distance to the next band is the least at one k-point, among the states within 0.1 eV of the edge.", "The masses are averaged over magnetic domains.", "Spin–orbit coupling on its heavy atoms can change the masses markedly.", "The moments are held in their order, which a real crystal may have lost at 300 K. Another order, even of nearly the same energy, can halve or double a heavy mass.", "The remaining notes are on the crystal's structure and ground state.", "r²SCAN can choose the wrong magnetic order, or give one to a crystal that really has none."], "caution": "Some of these results are doubtful; see the notes after them.", "values": {"electron_mass_mₑ": 0.32, "electron_masses_by_direction_mₑ": {"along b": 0.12, "along c": 1.7, "normal to the bc plane": 15}, "electron_density_of_states_mass_mₑ": 1.0, "effective_density_of_conduction_states_at_300_K_per_cm3": 2.6e+19, "distance_to_the_next_conduction_band_of_its_spin_eV": 0.19, "hole_mass_mₑ": 0.42, "hole_masses_by_direction_mₑ": {"along b": 0.15, "at 2° from c": 1.7, "at 2° from the normal to the bc plane": 20}, "hole_density_of_states_mass_mₑ": 1.5, "effective_density_of_valence_states_at_300_K_per_cm3": 4.7e+19, "distance_to_the_next_valence_band_of_its_spin_eV": 0.06}, "structure": {"cell": {"a": 16.868, "b": 3.704, "c": 7.747, "beta": 104.38}, "sites": [["Gd", "4i", 0.1445, 0, 0.0822], ["Gd", "4i", 0.4986, 0, 0.2094], ["N", "2a", 0, 0, 0], ["Cl", "2c", 0, 0, 0.5], ["Cl", "4i", 0.3278, 0, 0.169], ["Cl", "4i", 0.3353, 0, 0.6484]], "relaxed_in": "r²SCAN", "starting_structure": "a calculated one from the Open Quantum Materials Database"}, "ground_state": {"method": "r²SCAN", "program": "dft", "energy_above_hull_meV_per_atom": 32, "magnetic_order": "antiferromagnetic"}, "notes_on_the_results": {"notes": ["The magnetic cell is twice as large as the crystal's primitive cell. That folds the bands, so the next band can be the same one, brought from another wavevector.", "A check of the slopes at some points suggests that the interpolation makes the electrons about 9% too heavy.", "The remaining notes are on the crystal's structure and ground state.", "In its magnetic order, a distortion strains the crystal by up to 0.4% and shifts atoms by up to 0.04 Å, which is averaged out in the structure that is given.", "In r²SCAN, a gap as narrow as this crystal's is often half the real one, or less."]}, "run_times": {"this_property": ["r²SCAN single point with band energies, 6 runs (20 atoms, 96 k-points, spin-polarised): from 31 s (bands at 7 k-points) to 4.2 min (bands at 320 k-points) on 16 vCPUs, summing to 13 min.", "BoltzTraP2, band interpolation and Boltzmann transport (20 atoms, 10 bands, 574 irreducible k-points): 30 s on 4 vCPUs (AMD EPYC).", "Together these used 3.4 vCPU-hours."]}}